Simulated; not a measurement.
{"formula": "Rh2Au2Zn3", "space_group": "R-3m", "property": "Mössbauer parameters", "of": {"nucleus": "197Au"}, "method": {"name": "r²SCAN", "program": "dft", "known_error": "Those of linear gold(I) were 11 to 38% too small, and those of square-planar gold(III) up to 1.9 mm/s off, most of all where the measured one is near zero."}, "notes": ["Spin–orbit coupling is left out, which can move the gradients at and beside Au. In our tests it moved some heavy elements' by next to nothing, and Bi's in Bi₂Se₃ by over half."], "values": {"sites": {"Au": {"isomer_shift_mm_per_s": null, "quadrupole_splitting_mm_per_s": 0.09, "Vzz_1e21_V_per_m2": 0.84, "asymmetry": 0, "Vzz_axis": "along c (towards a neighbouring Zn)"}}}, "structure": {"cell": {"a": 4.222, "c": 20.684}, "sites": [["Rh", "6c", 0, 0, 0.3786], ["Au", "6c", 0, 0, 0.1287], ["Zn", "3a", 0, 0, 0], ["Zn", "6c", 0, 0, 0.2552]], "relaxed_in": "r²SCAN", "starting_structure": "a calculated one from the Alexandria database"}, "ground_state": {"method": "r²SCAN", "program": "dft", "energy_above_hull_meV_per_atom": 96, "magnetic_order": "none"}, "notes_on_the_results": {"notes": ["The parameters are for atoms at rest. Velocities are for the γ ray of 77.3 keV. The splitting has the sign of eQVzz, for the ground level's tabulated quadrupole moment Q of +547 mb (Stone, IAEA, INDC(NDS)-0833, 2021).", "At Au the isomer shift comes out as +1.38 mm/s.", "At Au, a coarser mesh of k-points changes the quadrupole splitting by 0.01 mm/s.", "By Löwdin's projections in the DFT code, Au's d orbitals hold 9.75 electrons, and dxy + dx²−y² − (dxz + dyz)/2 − dz² is +0.02, with z along the axis of Vzz. These counts move charge from anions to cations, so they compare only between sites with like neighbours, and to about 0.03 electron. A positive imbalance makes Vzz more positive, but uneven p orbitals, which aren't counted, often outweigh it.", "The isomer shift is against a source in Pt, from the density at the nucleus by a straight line that is fitted to the measured shifts of 12 sites. It misses those by nearly a fifth of their range, so the shift isn't given as a value."]}, "run_times": {"this_property": ["r²SCAN single point with electric field gradients (7 atoms, 4,000 k-points): 2.1 min on 4 vCPUs (Intel Xeon).", "r²SCAN single point with electric field gradients on a coarser k-mesh as a check (7 atoms, 1,728 k-points): 36 s on 4 vCPUs (Intel Xeon).", "r²SCAN single point (7 atoms, 864 k-points): 33 s on 4 vCPUs (Intel Xeon).", "Together these used 13 vCPU-minutes."]}}